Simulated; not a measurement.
{"formula": "Na3EuI6", "space_group": "C2", "property": "Mössbauer parameters", "of": {"nucleus": "151Eu"}, "method": {"name": "r²SCAN+rVV10", "program": "dft", "known_error": "In our tests its isomer shifts missed 26 measured ones by 1.3 mm/s on average, of a range of 14."}, "notes": ["The parameters are for atoms at rest. Velocities are for the γ ray of 21.54 keV. The coupling is eQVzz, for the ground level's tabulated quadrupole moment Q of +903 mb (Stone, IAEA, INDC(NDS)-0833, 2021).", "The isomer shift is against EuF₃, from the density at the nucleus by a straight line that is fitted to the measured shifts of 26 sites. It spreads the shifts of Eu(II) about half as widely again as they are measured. For Eu(III) it has held only in oxides and a fluoride. Beside Cl and Br, r²SCAN left that ion partly divalent, and its shift 4 mm/s too low. We haven't compared this nucleus's calculated couplings with measured ones.", "Spin–orbit coupling is left out, which can move the gradients at and beside Eu and I. In our tests it moved some heavy elements' by next to nothing, and Bi's in Bi₂Se₃ by over half.", "The gradients are those of the magnetic state, whose order, uneven filling of the orbitals or slight distortion can give a site a gradient or an asymmetry that the structure's symmetry forbids.", "The remaining notes are on the crystal's structure and ground state.", "r²SCAN can make the volume of a compound of divalent Eu 5% too small.", "r²SCAN puts europium's filled 4f states too high, so the real gap may be much wider than r²SCAN's.", "r²SCAN+rVV10 can choose the wrong magnetic order, or give one to a crystal that really has none."], "structure": {"cell": {"a": 7.886, "b": 13.632, "c": 7.529, "beta": 110.51}, "sites": [["Na", "2a", 0, 0, 0], ["Na", "2a", 0, 0.3352, 0], ["Na", "2b", 0, 0.8356, 0.5], ["Eu", "2a", 0, 0.6657, 0], ["I", "4c", 0.2472, 0.8303, 0.2494], ["I", "4c", 0.2453, 0.6675, 0.7529], ["I", "4c", 0.2483, 0.5036, 0.2516]], "relaxed_in": "r²SCAN+rVV10", "starting_structure": "a guess, made by putting other elements into another crystal's structure, and relaxing or resizing it with learned potentials"}, "values": {"sites": {"Eu": {"isomer_shift_mm_per_s": -4.1, "quadrupole_coupling_mm_per_s": null}}}, "ground_state": {"method": "r²SCAN+rVV10", "program": "dft", "energy_above_hull_meV_per_atom": 45, "magnetic_order": "antiferromagnetic"}, "notes_on_the_results": {"notes": ["At Eu the calculation gives a quadrupole coupling eQVzz of +0.96 mm/s, from Vzz = +0.76 along c and η = 0.38, with Vzz in 10²¹ V/m².", "No quadrupole coupling is given as a value, since the f shell isn't half full, and this calculation can't be relied on for which of its orbitals are filled.", "No hyperfine field is given, since in our tests at Eu and Gd its contact part was 3 to 8 times the whole measured field."]}, "run_times": {"this_property": ["r²SCAN+rVV10 single point with electric field gradients (20 atoms, 135 k-points, spin-polarised): 5.9 min on 16 vCPUs (Intel Xeon)."]}}